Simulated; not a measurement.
{"formula": "La2TiO5", "space_group": "Pnma", "property": "point defect", "of": {"defect": "interstitial H"}, "method": {"name": "HSE06 supercell at one k-point, with the atoms held where r²SCAN left them after a search in PBEsol, and corrected for its size", "program": "VASP 6.6.1, with our DFT code for the band gap and the permittivities, and pydefect 0.10.1 for the correction", "known_error": "Hydrogen's levels were 0.09 eV from measured ones on average in eight semiconductors, though in wide gaps it came out deep where a shallow state is also seen."}, "notes": ["Charges from +1 to −1 were calculated, in a supercell of 96 atoms whose images lie 11.0 Å apart. There, at one mean-value k-point, away from Γ, VASP relaxed eleven defect structures with PBEsol, and then, with r²SCAN, the best at each charge that the defect held. A relaxation stops, often at its first step in the second functional, once it is predicted to gain under 4 meV more in the first or 8 meV in the second, and that gain is counted. One that runs out of steps may have up to 50 meV left. The size correction (after Kumagai and Oba) uses a static permittivity of 15 to 72 by axis.", "Only its likeliest places were calculated, so a lower one may have been missed. Only the nearest neighbours are listed, so longer bonds may be left out.", "In such a compound of Ti, HSE06's gap may be too wide as well as too narrow, and the levels' depths err with it.", "The remaining notes are on the crystal's structure and ground state.", "In a wide-gap oxide of Ti, V, Nb, Ta, Mo or W, the gap in r²SCAN is typically 0 to 15% below the measured edge of absorption, by our tests."], "structure": {"cell": {"a": 11.038, "b": 3.929, "c": 11.431}, "sites": [["La", "4c", 0.096, 0.25, 0.2157], ["La", "4c", 0.1364, 0.25, 0.5608], ["Ti", "4c", 0.1935, 0.25, 0.8722], ["O", "4c", 0.0385, 0.25, 0.8299], ["O", "4c", 0.2264, 0.25, 0.0337], ["O", "4c", 0.2618, 0.25, 0.3758], ["O", "4c", 0.2811, 0.25, 0.7298], ["O", "4c", 0.4915, 0.25, 0.102]], "relaxed_in": "r²SCAN", "starting_structure": "a measured one from the Crystallography Open Database"}, "values": {"host_band_gap_eV": 5.12, "stable_charges": [1, -1], "transition_levels": [{"charges": "+1/-1", "above_valence_band_eV": 3.43, "below_conduction_band_eV": 1.69}]}, "ground_state": {"method": "r²SCAN", "program": "our DFT code", "energy_above_hull_meV_per_atom": 0, "magnetic_order": "none"}, "notes_on_the_results": {"notes": ["VASP then ran HSE06 on four of the defect's structures and on the perfect cell, with the atoms held. Those are the states that were stable in r²SCAN or might become so, and the hybrid hasn't tested any other charge. The valence-band top is the perfect cell's highest level, moved by r²SCAN's step from its k-point to the true top, and the gap of 5.1 eV is HSE06's by our DFT code.", "As the Fermi level rises through the gap, the defect's charge goes from +1 to −1. (+1/−1) lies 3.43 eV above the valence-band top and 1.69 eV below the conduction-band bottom. It takes more than one electron at once (negative U), and there the charge 0 lies 0.85 eV higher.", "Counting from the valence-band top, the study from r²SCAN's energies, in the same gap, has (+1/−1) at 3.32 eV.", "At a charge of +1, it has 1 O at 0.97 Å. At a charge of −1, it has 1 Ti at 2.01 Å, 2 O at 2.42 to 2.46 Å and 5 La at 2.62 to 2.80 Å."]}, "run_times": {"this_property": ["Our DFT code, r²SCAN single point (32 atoms, 20 k-points): 21 s on 4 vCPUs (AMD EPYC).", "Our DFT code, HSE06 single point with band energies (32 atoms, 12 k-points, bands at 2 k-points): 4.9 min on 16 vCPUs (AMD EPYC).", "Our DFT code, r²SCAN single point with band energies (32 atoms, 48 k-points, bands at 4 k-points): 12 s on 16 vCPUs (AMD EPYC).", "Our DFT code, r²SCAN DFPT Γ-point phonons, permittivity and Born charges with their ground state (32 atoms, 20 k-points, further k-points of its own for the field's response): 1.9 min on 16 vCPUs (AMD EPYC).", "pydefect, finite-size charge corrections, 17 runs: 2 to 6 s each on 4 vCPUs, summing to 71 s.", "Its runs, timed or not, include those on the perfect crystal, and the semilocal search for the defect's structures."]}}